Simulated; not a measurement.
{"formula": "LiSrAs", "space_group": "Pnma", "property": "lattice thermal conductivity", "of": {"temperature_K": 300}, "method": {"name": "the phonons' Boltzmann equation with three-phonon, four-phonon and isotope scattering, and wave-like tunnelling between branches, on forces from r²SCAN", "program": "The DFT code, phono3py 4.13 and FourPhonon 1.3, with our own scripts for the force constants", "known_error": "In our test of r²SCAN near 300 K on 44 crystals that are bonded in three dimensions, it lay typically 13% above single crystals' measured values and 50% above polycrystals', and one in ten was off by a factor of 2."}, "notes": ["The conductivity is a mean over directions, for the perfect lattice as it is at 0 K, whether or not that survives to this temperature.", "The force constants were fitted to the forces in 118 randomly displaced supercells, with Born charges found by perturbation theory with r²SCAN.", "The strongest bonds set the cubic forces' share, which says little of a loosely held atom.", "The carriers' medians are weighted by the heat that each mode carries, and that of the free path needn't be the product of the other two. These medians follow whichever modes still carry the heat, so more scattering can raise them.", "Branches are counted from the lowest at each wavevector.", "The phonons' mesh has 637 wavevectors, and a listed mode's share of the heat is that of all its equivalent wavevectors together. The modes nearest Γ also stand for the longer waves that the mesh misses, so their shares, and those of the lowest frequencies, depend on the mesh.", "Tunnelling between branches is in the conductivity, and is left out of the shares of the heat and of the medians.", "Wavevectors q are in the reciprocal axes of the conventional cell.", "The remaining notes are on the crystal's structure and ground state.", "The gap in r²SCAN is typically 20 to 30% too narrow, by our tests."], "values": {"conductivity_W_per_m_K": 2.5, "conductivity_by_axis_W_per_m_K": {"a": 2.2, "b": 3.4, "c": 1.9}, "isotopically_pure_conductivity_W_per_m_K": 2.5, "conductivity_in_100_nm_grains_W_per_m_K": 2.0, "conductivity_by_axis_within_one_100_nm_grain_W_per_m_K": {"a": 1.8, "b": 2.7, "c": 1.5}, "frequency_below_which_heat_is_carried_in_100_nm_grains_cm-1": {"50%": 67, "90%": 124}, "percent_of_heat_by_the_lowest_three_branches_in_100_nm_grains": 58, "lattice_thermal_diffusivity_mm2_per_s": 1.5, "isochoric_heat_capacity_MJ_per_m3_K": 1.65, "heat_carriers": {"median_free_path_nm": 16, "median_speed_km_per_s": 2.3, "median_lifetime_ps": 6.9, "percent_of_heat_capacity_that_carries_half_the_heat": 1.9}, "frequency_below_which_heat_is_carried_cm-1": {"50%": 60, "90%": 119}, "percent_of_heat_by_frequency_cm-1": {"0 to 40": 28, "40 to 60": 20, "60 to 80": 21, "80 to 100": 12, "100 to 120": 9, "120 to 140": 7, "over 140": 3}, "percent_of_heat_by_branch": {"1": 20, "2": 19, "3": 25, "4": 5, "5": 4, "6": 2, "7 to 36": 25}, "modes_that_carry_the_most_heat": [{"branch": 3, "at": "q = (0, 1/13, 0)", "equivalent_wavevectors": 2, "frequency_cm-1": 28, "speed_km_per_s": 4.8, "lifetime_ps": 36, "percent_of_heat": 2.9}, {"branch": 3, "at": "q = (1/7, 1/13, 1/7)", "equivalent_wavevectors": 8, "frequency_cm-1": 48, "speed_km_per_s": 4.4, "lifetime_ps": 11, "percent_of_heat": 2.4}, {"branch": 3, "at": "q = (0, 1/13, 1/7)", "equivalent_wavevectors": 4, "frequency_cm-1": 40, "speed_km_per_s": 4.7, "lifetime_ps": 16, "percent_of_heat": 2.2}, {"branch": 3, "at": "q = (1/7, 0, 1/7)", "equivalent_wavevectors": 4, "frequency_cm-1": 37, "speed_km_per_s": 4.2, "lifetime_ps": 14, "percent_of_heat": 1.6}, {"branch": 3, "at": "q = (1/7, 2/13, 1/7)", "equivalent_wavevectors": 8, "frequency_cm-1": 67, "speed_km_per_s": 4.1, "lifetime_ps": 9.2, "percent_of_heat": 1.5}, {"branch": 3, "at": "q = (0, 2/13, 1/7)", "equivalent_wavevectors": 4, "frequency_cm-1": 62, "speed_km_per_s": 4.4, "lifetime_ps": 14, "percent_of_heat": 1.3}, {"branch": 2, "at": "q = (1/7, 1/13, 1/7)", "equivalent_wavevectors": 8, "frequency_cm-1": 30, "speed_km_per_s": 2.8, "lifetime_ps": 14, "percent_of_heat": 1.2}, {"branch": 3, "at": "q = (1/7, 1/13, 0)", "equivalent_wavevectors": 4, "frequency_cm-1": 40, "speed_km_per_s": 4.5, "lifetime_ps": 8.9, "percent_of_heat": 1.2}], "heat_capacity_weighted_anharmonic_linewidth_percent_of_frequency": 2.2, "cubic_forces_at_classical_thermal_displacements_percent_of_harmonic": 17, "four_phonon_percent_of_heat_carrying_phonons_scattering": 13, "tunnelling_percent_of_conductivity": 6}, "structure": {"cell": {"a": 7.632, "b": 4.512, "c": 8.086}, "sites": [["Li", "4c", 0.1533, 0.25, 0.0702], ["Sr", "4c", 0.0078, 0.25, 0.7036], ["As", "4c", 0.2764, 0.25, 0.4048]], "relaxed_in": "r²SCAN", "starting_structure": "a measured one from the Crystallography Open Database"}, "ground_state": {"method": "r²SCAN", "program": "dft", "energy_above_hull_meV_per_atom": 0, "magnetic_order": "none"}, "notes_on_the_results": {"notes": ["The conductivity would be 16% higher without four-phonon scattering, and 1% lower in the relaxation-time approximation.", "Our own correction for the longest sound waves, which phono3py's mesh samples poorly, gives 9% of the conductivity.", "The grains' walls are taken to scatter every phonon. The conductivity in grains includes 0.14 W/(m K) of tunnelling, which was calculated again with the walls' scattering added to the modes' widths. The values by axis within one grain include tunnelling.", "Tunnelling isn't calculated again for the mean values without four-phonon scattering and with one isotope of each element, but is held at 0.14 W/(m K).", "By the fitted force constants, the lowest optical mode at Γ is 74 cm⁻¹, with 64% of its kinetic energy on Sr and 33% on As; and the lowest mode of the waves that double the cell, at q = (0, 0, 1/2), is 52 cm⁻¹, moving the atoms mostly along a, with 63% of its kinetic energy on Sr and 35% on As. A mode can be low because its atoms are heavy, so these shares needn't show which atom is held most loosely.", "A separate calculation of its harmonic spectrum, by frozen waves, found no imaginary mode at its own wavevectors."]}, "run_times": {"this_property": ["Drawing of randomly displaced supercells: 2 s on 4 vCPUs (AMD EPYC).", "r²SCAN single point, 26 runs (36 atoms): from 17 s to 25 s (both of those: 2×2×2 k-mesh) on 4 vCPUs (AMD EPYC), summing to 9.7 min.", "r²SCAN single point, 96 runs: from 7 s (60 atoms, 4 k-points) to 23 s (60 atoms, 2×2×2 k-mesh) on 16 vCPUs (AMD EPYC), summing to 20 min.", "r²SCAN DFPT permittivity and Born charges with their ground state (12 atoms, 54 k-points, 250-point k-mesh for the density and further k-points of its own for the field's response): 6.2 min on 4 vCPUs (Intel Xeon Platinum 8259CL).", "phono3py and FourPhonon, phonon Boltzmann transport with three-phonon scattering and randomly sampled four-phonon processes, after a fit of force constants to given forces (12 atoms, 637 three-phonon q-points): 2.2 min on 16 vCPUs (Intel Xeon).", "Together these used 6.9 vCPU-hours."]}}